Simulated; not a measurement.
{"formula": "Hg2PuF4", "space_group": "C2/m", "property": "plasma frequency and Fermi velocity", "method": {"name": "r²SCAN+U (U = 1 eV on Pu)", "program": "The DFT code and BoltzTraP2 26.3.1", "known_error": "In our tests on 28 metals, its plasma frequencies missed the measured ones by 13% in the median and were mostly too high, most of all in the magnets Fe and FeSn, at 1.7 and 2.6 times the measured."}, "notes": ["BoltzTraP2 interpolated the bands from 14638 irreducible k-points. The sums over the Fermi surface are at 300 K, without spin–orbit coupling. The plasma frequency is Drude's, unscreened. All electrons are taken to have one mean free path λ, which isn't calculated. Correlations that make electrons heavier are left out.", "In reality an actinide's 5f bands are much changed by spin–orbit coupling and by correlation, which are left out, so these figures are only a rough guide wherever those bands reach the Fermi level.", "These figures depend on the U, and this method can leave a real Mott insulator metallic.", "These are the figures of the magnetic order that is given, and can change much with that order.", "The remaining notes are on the crystal's structure and ground state.", "The ground state's moments on plutonium are the spins alone, without the orbital moments that spin–orbit coupling brings. The real moments on plutonium, and their order, may be quite different, and in many such metals they vanish.", "An order of f orbitals can distort a crystal far more here than it really does.", "r²SCAN+U can choose the wrong magnetic order, or give one to a crystal that really has none."], "caution": "Some of these results are doubtful; see the notes after them.", "values": {"plasma_frequency_eV": 2.57, "rms_fermi_velocity_1e5_m_per_s": 2.71, "resistivity_times_mean_free_path_1e-16_ohm_m2": 47.6, "lowest_plasma_frequency_eV": 0.16, "highest_plasma_frequency_eV": 4.01, "resistivity_times_mean_free_path_along_best_axis_1e-16_ohm_m2": 23.1, "resistivity_times_mean_free_path_along_worst_axis_1e-16_ohm_m2": null, "spin_polarisation_of_current_percent": -34}, "structure": {"cell": {"a": 7.053, "b": 5.668, "c": 8.419, "beta": 91.98}, "sites": [["Hg", "4i", 0.28, 0, 0.5014], ["Pu", "2a", 0, 0, 0], ["F", "4e", 0.25, 0.25, 0], ["F", "4i", 0.014, 0, 0.7455]], "relaxed_in": "r²SCAN+U (U = 1 eV on Pu)", "starting_structure": "a calculated one from the Alexandria database"}, "ground_state": {"method": "r²SCAN+U", "program": "dft", "energy_above_hull_meV_per_atom": 144, "magnetic_order": "ferromagnetic", "kind_of_order_is_decided_in_this_method": false}, "notes_on_the_results": {"notes": ["The plasma frequency is 4.01 eV along b, 1.95 along a and 0.16 normal to the ab plane, with a root mean square of 2.57.", "The resistivity times λ is 23.1 × 10⁻¹⁶ Ω m² along b, 51.6 along a and 3000 normal to the ab plane, with a harmonic mean of 47.6. A product of over 999 isn't given as a value, since it is only rough, and the k-mesh's noise can make it far too low.", "The mean plasma frequency is 1.48 eV for the majority spin and 2.11 eV for the minority spin, which add in squares. In these sums the two spins have 0.80 and 0.03 states per eV and atom, with root-mean-square velocities of 1.58 and 12.1 × 10⁵ m/s. With one relaxation time, the current's spin polarisation is 34%, in favour of the minority spin.", "A plasma frequency under 0.2 eV may be mostly the k-mesh's noise.", "The remaining notes are on the crystal's structure and ground state.", "The crystal's relaxation moved far from the starting structure.", "The crystal's relaxation began in space group I4/mmm with 7 atoms in the primitive cell, and didn't keep that symmetry.", "The magnetic order is undecided, since the lowest states are too close to rank with confidence.", "The crystal comes out as a metal with its U, which suits insulators: a U favours moments, and an order of charges or orbitals that would open a gap can be missed."]}, "run_times": {"this_property": ["r²SCAN+U single point with band energies, 31 runs (7 atoms, 576 k-points, spin-polarised): from 1.8 min (bands at 862 k-points) to 4.1 min (bands at 861 k-points) on 16 vCPUs (Intel Xeon), summing to 86 min.", "BoltzTraP2, band interpolation and Boltzmann transport, 3 runs (7 atoms, 3 bands): from 7 s (226 irreducible k-points) to 20 s (1,735 irreducible k-points) on 4 vCPUs (AMD EPYC), summing to 35 s.", "BoltzTraP2, band interpolation and Boltzmann transport, 2 runs (7 atoms, 3 bands): 60 s (5,186 irreducible k-points) and 10 min (14,638 irreducible k-points) on 32 vCPUs (AMD EPYC).", "Together these used 29 vCPU-hours."]}}